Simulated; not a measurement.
{"material": "YSb on InP(001)", "family": "semiconductors under one contact", "design": {"semiconductor": "InP", "face": "(001)", "contact": "YSb"}, "name": "YSb on InP(001)", "semiconductor": "InP", "semiconductor_face": "(001)", "contact": "YSb", "contact_structure": "rock salt", "contact_space_group": "Fm-3m", "spin": "none, so any magnetic order is left out", "terminating_element": null, "segregated_element": null, "method": "Periodic cells of alternating semiconductor and contact, each with two interfaces and its own orientation of the contact, which takes the strain. The learned potential PET-MAD chose each cell's endings and arrangement. Our DFT code then relaxed all but the semiconductor's middle in r²SCAN (PAW, 480 eV). A barrier joins r²SCAN's Fermi level to the bulk's HSE06 band edges through the electrostatic potential in that middle, with spin–orbit coupling in the valence edge. It and the interface energy are means of the cell's two interfaces. The interface energy is against the bulk semiconductor and the strained contact, whose strain energy is the learned potential's, at the chemical potentials given, which are in the middle of any range that is left free, and against the pure element for any added atoms. That with no reservoir has each cell at the potentials that favour it least, of those that the two crystals allow. A relaxation has settled once its forces are under 0.12 eV/Å and the next step promises under 0.03 eV, or once they are under 0.35 eV/Å and two steps have gained under 0.03 eV.", "check_against_measurements": {"summary": "The calculated electron barriers were compared with 84 published values, for cleanly laid metals and a few silicides on 16 semiconductors, and their difference between two semiconductors under one contact was 0.42 eV off (root mean square), or 0.38 eV without two partly finished cases. Diamond, SiC, GaN and ZnO were then set aside, as their barriers had been 0.6 to 1.2 eV off in separate checks of changing the contact, and on the other eleven it was 0.30 eV off, against 0.58 eV for predicting none, with barriers that were 0.16 eV too low on average, and nearly 0.4 eV on ZnS, ZnTe and CdTe. The difference between two contacts on one III–V crystal was worse than predicting none, and so was that between two nitrides or other such compounds on Si or Ge. On Ge, counting a later comparison, six of the seven contacts that were calculated under 0.35 eV measure 0.49 to 0.60. The ordered alloys, InAs, GaSb, AlSb, AlP, BP, BAs, BeTe, CdSe, the polar faces of CdS, compound contacts on any of these but Si and Ge, hole barriers, interface energies and the effect of changing the face are unchecked.", "properties": {"electron barrier": {"bar": "missed, with an error in a change of 0.42 eV, against a bar of 0.40 and 1.50 for predicting no change, once two partly finished cases are counted", "least_change_taken_as_resolved": "0.45 eV"}}, "failed": {"a barrier's change between two contacts on one III–V crystal": "an error in a change of 0.22 eV, against a bar of 0.40 and 0.17 for predicting no change", "a barrier's change between two nitrides or other such compounds on Si or Ge": "an error in a change of 0.36 eV, against a bar of 0.40 and 0.26 for predicting no change"}}, "notes": ["every interface is clean and at 0 K; the search lets the outer 3 to 4 Å of each crystal mix, which for a reactive metal can take up most or all of the contact, as that may be only 11 Å thick", "the search is short and can miss the lowest arrangement, and the barriers have no image lowering or band bending", "the k-mesh is shifted to leave out the zone's centre, so states at a band's very edge aren't sampled; a negative barrier means that the Fermi level lies in the band, and its size is rough", "VASP supplied the band edges' small steps from the k-mesh to the true extrema, and the spin–orbit shift"], "caution": "Some of these results are doubtful; see the notes after them.", "electron_barrier_eV": -0.11, "hole_barrier_eV": 1.45, "hse06_band_gap_eV": 1.34, "interface_energy_J_per_m2": -0.38, "interface_energy_with_no_reservoir_J_per_m2": 0.84, "values_are": "means over the cells", "cells_without_a_result": 0, "barrier_standard_error_eV": 0.26, "barrier_standard_error_is": "from these cells' scatter", "chemical_potentials_against_the_elements_eV": {"In": -0.38, "P": -0.38, "Y": -1.42, "Sb": -1.42}, "cells": [{"contact_face": "(100)", "contact_strains_percent": [-4.9, -4.9], "area_angstrom2": 69.7, "formula": "In32P36Sb12Y20", "electron_barrier_eV": -0.37, "hole_barrier_eV": 1.71, "interface_energy_J_per_m2": -0.72, "k_mesh": [4, 4, 1], "largest_force_eV_per_angstrom": 0.033, "relaxation_settled": true, "thickest_mixed_layer_angstrom": 0.0, "contact_atoms": 32, "contact_atoms_over_3.6_angstrom_from_the_semiconductors": 16, "structure_from_the_learned_potential": {"lattice_angstrom": [[8.349, 0.0, 0.0], [0.0, 8.349, 0.0], [2.12, -1.966, 37.714]], "species": ["P", "P", "P", "P", "Y", "Y", "Y", "Y", "In", "In", "In", "In", "P", "P", "P", "P", "In", "In", "In", "In", "P", "P", "P", "P", "In", "In", "In", "In", "P", "P", "P", "P", "In", "In", "In", "In", "P", "P", "P", "P", "In", "In", "In", "In", "P", "P", "P", "P", "In", "In", "In", "In", "P", "P", "P", "P", "In", "In", "In", "In", "P", "P", "P", "P", "In", "In", "In", "In", "Y", "Y", "Y", "Y", "P", "P", "P", "P", "Y", "Y", "Y", "Y", "Sb", "Sb", "Sb", "Sb", "Y", "Y", "Y", "Y", "Sb", "Sb", "Sb", "Sb", "Y", "Y", "Y", "Y", "Sb", "Sb", "Sb", "Sb"], "cartesian_positions_angstrom": [[6.218, 1.933, -12.765], [6.219, 6.107, -12.765], [2.15, 1.933, -12.764], [2.15, 6.108, -12.764], [0.012, 8.187, -12.818], [0.012, 4.013, -12.818], [4.185, 4.015, -12.782], [4.185, 8.189, -12.781], [6.905, 6.253, -10.239], [6.905, 2.079, -10.239], [1.439, 6.254, -10.236], [1.439, 2.079, -10.236], [6.25, 8.344, -8.916], [2.103, 4.17, -8.918], [2.103, 8.344, -8.918], [6.25, 4.169, -8.916], [4.174, 4.188, -7.396], [4.174, 8.362, -7.396], [0.002, 4.164, -7.362], [0.002, 8.339, -7.362], [4.176, 6.272, -5.93], [4.176, 2.097, -5.93], [0.001, 6.251, -5.914], [0.001, 2.076, -5.914], [6.262, 2.087, -4.428], [6.262, 6.262, -4.428], [2.087, 2.087, -4.428], [2.087, 6.262, -4.428], [6.262, 4.174, -2.952], [6.262, 0.0, -2.952], [2.087, 4.174, -2.952], [2.087, 0.0, -2.952], [0.0, 8.349, -1.476], [0.0, 4.174, -1.476], [4.174, 8.349, -1.476], [4.174, 4.174, -1.476], [0.0, 2.087, 0.0], [0.0, 6.262, 0.0], [4.174, 2.087, 0.0], [4.174, 6.262, 0.0], [2.087, 6.262, 1.476], [2.087, 2.087, 1.476], [6.262, 6.262, 1.476], [6.262, 2.087, 1.476], [2.087, 0.0, 2.952], [2.087, 4.174, 2.952], [6.262, 0.0, 2.952], [6.262, 4.174, 2.952], [4.174, 4.174, 4.428], [4.174, 8.349, 4.428], [0.0, 4.174, 4.428], [0.0, 0.0, 4.428], [4.174, 6.261, 5.895], [4.172, 2.086, 5.95], [-0.002, 6.261, 5.95], [0.0, 2.086, 5.895], [6.306, 2.089, 7.376], [6.212, 6.266, 7.383], [2.038, 2.091, 7.383], [2.132, 6.264, 7.377], [6.259, 4.173, 8.909], [6.259, 0.005, 8.91], [2.084, 8.348, 8.91], [2.085, 4.18, 8.912], [8.345, 4.813, 10.235], [4.172, 0.638, 10.235], [-0.002, 7.712, 10.237], [4.174, 3.537, 10.237], [2.11, 6.247, 12.808], [6.284, 2.072, 12.815], [2.143, 2.072, 12.808], [6.318, 6.247, 12.815], [4.212, 8.27, 12.756], [0.037, 4.096, 12.756], [0.038, 0.054, 12.764], [4.213, 4.228, 12.765], [4.213, 4.157, 15.656], [4.213, 8.338, 15.654], [0.037, 4.163, 15.654], [0.038, 8.331, 15.656], [2.123, 6.248, 15.78], [2.123, 2.074, 15.782], [6.298, 6.249, 15.791], [6.298, 2.074, 15.79], [2.128, 2.067, 18.854], [2.124, 6.241, 18.853], [6.298, 2.067, 18.871], [6.303, 6.241, 18.872], [0.038, 4.153, 18.856], [0.038, 8.332, 18.857], [4.212, 4.158, 18.858], [4.212, 8.328, 18.857], [0.045, 8.328, 22.049], [0.045, 4.154, 22.048], [4.211, 8.328, 22.05], [4.211, 4.154, 22.05], [6.301, 2.067, 21.954], [6.301, 6.242, 21.955], [2.127, 2.066, 21.928], [2.127, 6.241, 21.928]]}, "structure_relaxed_in_r2scan": {"lattice_angstrom": [[8.349, 0.0, 0.0], [0.0, 8.349, 0.0], [2.12, -1.957, 37.745]], "species": ["P", "P", "P", "P", "Y", "Y", "Y", "Y", "In", "In", "In", "In", "P", "P", "P", "P", "In", "In", "In", "In", "P", "P", "P", "P", "In", "In", "In", "In", "P", "P", "P", "P", "In", "In", "In", "In", "P", "P", "P", "P", "In", "In", "In", "In", "P", "P", "P", "P", "In", "In", "In", "In", "P", "P", "P", "P", "In", "In", "In", "In", "P", "P", "P", "P", "In", "In", "In", "In", "Y", "Y", "Y", "Y", "P", "P", "P", "P", "Y", "Y", "Y", "Y", "Sb", "Sb", "Sb", "Sb", "Y", "Y", "Y", "Y", "Sb", "Sb", "Sb", "Sb", "Y", "Y", "Y", "Y", "Sb", "Sb", "Sb", "Sb"], "cartesian_positions_angstrom": [[6.214, 1.912, -12.752], [6.214, 6.086, -12.752], [2.146, 1.912, -12.751], [2.146, 6.086, -12.751], [0.006, 8.165, -12.818], [0.006, 3.99, -12.818], [4.18, 4.012, -12.783], [4.18, 8.186, -12.783], [6.911, 6.259, -10.256], [6.912, 2.084, -10.256], [1.443, 6.258, -10.255], [1.444, 2.084, -10.255], [6.253, 8.35, -8.898], [2.1, 4.176, -8.896], [2.1, 8.35, -8.897], [6.252, 4.176, -8.899], [4.176, 4.195, -7.397], [4.176, 8.37, -7.397], [0.001, 4.164, -7.376], [0.002, 8.339, -7.376], [4.175, 6.279, -5.913], [4.175, 2.104, -5.913], [0.0, 6.252, -5.9], [0.0, 2.078, -5.9], [6.262, 2.087, -4.428], [6.262, 6.262, -4.428], [2.087, 2.087, -4.428], [2.087, 6.262, -4.428], [6.262, 4.174, -2.952], [6.262, 0.0, -2.952], [2.087, 4.174, -2.952], [2.087, 0.0, -2.952], [0.0, 8.349, -1.476], [0.0, 4.174, -1.476], [4.174, 8.349, -1.476], [4.174, 4.174, -1.476], [0.0, 2.087, 0.0], [0.0, 6.262, 0.0], [4.174, 2.087, 0.0], [4.174, 6.262, 0.0], [2.087, 6.262, 1.476], [2.087, 2.087, 1.476], [6.262, 6.262, 1.476], [6.262, 2.087, 1.476], [2.087, 0.0, 2.952], [2.087, 4.174, 2.952], [6.262, 0.0, 2.952], [6.262, 4.174, 2.952], [4.174, 4.174, 4.428], [4.174, 8.349, 4.428], [0.0, 4.174, 4.428], [0.0, 0.0, 4.428], [4.173, 6.262, 5.878], [4.168, 2.087, 5.936], [-0.006, 6.261, 5.936], [-0.001, 2.087, 5.878], [6.305, 2.086, 7.385], [6.209, 6.26, 7.394], [2.035, 2.086, 7.395], [2.13, 6.26, 7.385], [6.254, 4.167, 8.888], [6.258, 0.003, 8.888], [2.08, 8.342, 8.889], [2.083, 4.178, 8.889], [8.342, 4.8, 10.25], [4.168, 0.626, 10.25], [-0.007, 7.709, 10.251], [4.168, 3.535, 10.251], [2.116, 6.251, 12.8], [6.29, 2.077, 12.81], [2.147, 2.077, 12.799], [6.322, 6.251, 12.809], [4.22, 8.269, 12.743], [0.045, 4.094, 12.743], [0.045, 0.057, 12.747], [4.221, 4.232, 12.747], [4.211, 4.164, 15.696], [4.211, 8.337, 15.696], [0.034, 4.162, 15.697], [0.034, 8.338, 15.696], [2.122, 6.251, 15.757], [2.124, 2.076, 15.758], [6.299, 6.251, 15.771], [6.297, 2.076, 15.77], [2.124, 2.068, 18.85], [2.125, 6.242, 18.851], [6.3, 2.068, 18.876], [6.299, 6.243, 18.875], [0.038, 4.157, 18.873], [0.038, 8.328, 18.873], [4.212, 4.154, 18.872], [4.211, 8.331, 18.872], [0.036, 8.333, 22.046], [0.036, 4.156, 22.046], [4.214, 8.33, 22.045], [4.214, 4.159, 22.045], [6.298, 2.068, 21.988], [6.3, 6.243, 21.988], [2.126, 2.067, 21.965], [2.124, 6.241, 21.965]]}}, {"contact_face": "(110)", "contact_strains_percent": [0.9, -4.9], "area_angstrom2": 104.6, "formula": "In48P55Sb20Y27", "electron_barrier_eV": 0.14, "hole_barrier_eV": 1.19, "interface_energy_J_per_m2": -0.04, "rough_electron_barriers_at_the_semiconductors_upper_and_lower_faces_from_the_field_in_its_middle_eV": [0.59, -0.3], "k_mesh": [4, 2, 1], "largest_force_eV_per_angstrom": 0.062, "relaxation_settled": true, "thickest_mixed_layer_angstrom": 2.2, "contact_atoms": 47, "contact_atoms_over_3.6_angstrom_from_the_semiconductors": 26, "structure_from_the_learned_potential": {"lattice_angstrom": [[8.349, 0.0, 0.0], [0.0, 12.523, 0.0], [-1.884, -5.065, 38.375]], "species": ["Sb", "Sb", "Sb", "Sb", "Y", "Y", "Y", "Y", "P", "P", "Y", "Y", "Y", "Y", "Sb", "Sb", "Y", "Y", "P", "P", "P", "P", "In", "In", "In", "In", "In", "In", "P", "P", "P", "P", "P", "P", "In", "In", "In", "In", "In", "In", "P", "P", "P", "P", "P", "P", "In", "In", "In", "In", "In", "In", "P", "P", "P", "P", "P", "P", "In", "In", "In", "In", "In", "In", "P", "P", "P", "P", "P", "P", "In", "In", "In", "In", "In", "In", "P", "P", "P", "P", "P", "P", "In", "In", "In", "In", "In", "In", "P", "P", "P", "P", "P", "P", "In", "In", "In", "In", "In", "In", "P", "P", "P", "P", "P", "P", "In", "In", "In", "In", "In", "In", "Y", "P", "P", "P", "P", "Sb", "Y", "Y", "Sb", "Y", "Y", "P", "P", "P", "Y", "Y", "Y", "Y", "Sb", "Sb", "Sb", "Sb", "Y", "Y", "Y", "Y", "Sb", "Sb", "Sb", "Sb", "Y", "Y", "Y", "Y", "Sb", "Sb", "Sb", "Sb"], "cartesian_positions_angstrom": [[0.008, 5.208, -15.828], [-0.023, 11.463, -15.867], [4.171, 5.207, -15.832], [4.172, 11.465, -15.865], [-0.011, 8.336, -15.833], [4.17, 8.335, -15.827], [8.344, 2.07, -15.624], [4.174, 2.073, -15.602], [2.079, 8.338, -13.827], [6.252, 8.338, -13.825], [6.254, 11.37, -13.649], [2.076, 11.367, -13.659], [6.264, 5.295, -13.631], [2.089, 5.293, -13.625], [6.313, 2.073, -13.311], [2.024, 2.07, -13.315], [8.338, 8.338, -12.048], [4.162, 8.338, -12.041], [8.342, 11.083, -11.731], [4.166, 11.088, -11.728], [4.174, 5.594, -11.71], [-0.002, 5.6, -11.714], [5.575, 2.081, -10.506], [2.765, 2.079, -10.515], [2.074, 10.741, -10.218], [6.259, 10.739, -10.218], [2.081, 5.95, -10.198], [6.266, 5.952, -10.198], [2.094, 8.348, -9.132], [6.266, 8.348, -9.13], [6.253, 3.954, -8.77], [2.095, 3.95, -8.773], [6.252, 0.206, -8.776], [2.093, 0.208, -8.778], [4.172, 12.547, -7.316], [4.172, 4.146, -7.312], [4.176, 8.349, -7.477], [-0.003, 12.588, -7.347], [-0.0, 4.106, -7.343], [0.003, 8.349, -7.479], [4.175, 2.083, -5.842], [4.175, 6.297, -5.956], [4.176, 10.398, -5.956], [0.0, 2.083, -5.834], [0.001, 6.278, -5.978], [0.002, 10.418, -5.977], [6.262, 10.436, -4.428], [6.262, 2.087, -4.428], [6.262, 6.262, -4.428], [2.087, 10.436, -4.428], [2.087, 2.087, -4.428], [2.087, 6.262, -4.428], [6.262, 0.0, -2.952], [6.262, 4.174, -2.952], [6.262, 8.349, -2.952], [2.087, 0.0, -2.952], [2.087, 4.174, -2.952], [2.087, 8.349, -2.952], [0.0, 8.349, -1.476], [0.0, 12.524, -1.476], [0.0, 4.174, -1.476], [4.174, 8.349, -1.476], [4.174, 12.524, -1.476], [4.174, 4.174, -1.476], [0.0, 10.436, 0.0], [0.0, 2.087, 0.0], [0.0, 6.262, 0.0], [4.174, 10.436, 0.0], [4.174, 2.087, 0.0], [4.174, 6.262, 0.0], [2.087, 6.262, 1.476], [2.087, 10.436, 1.476], [2.087, 2.087, 1.476], [6.262, 6.262, 1.476], [6.262, 10.436, 1.476], [6.262, 2.087, 1.476], [2.087, 8.349, 2.952], [2.087, 0.0, 2.952], [2.087, 4.174, 2.952], [6.262, 8.349, 2.952], [6.262, 0.0, 2.952], [6.262, 4.174, 2.952], [4.174, 4.174, 4.428], [4.174, 8.349, 4.428], [4.174, 12.524, 4.428], [0.0, 4.174, 4.428], [0.0, 8.349, 4.428], [0.0, 0.0, 4.428], [4.233, 6.263, 5.819], [4.089, 10.445, 5.924], [4.197, 2.067, 5.986], [0.028, 6.261, 5.865], [-0.03, 10.445, 5.924], [0.028, 2.079, 5.923], [6.341, 2.133, 7.454], [6.271, 6.265, 7.305], [6.2, 10.415, 7.357], [2.071, 2.056, 7.47], [2.169, 6.287, 7.249], [2.015, 10.522, 7.485], [2.108, 8.307, 8.768], [2.102, 4.276, 8.769], [6.354, 8.299, 8.811], [6.367, 4.269, 8.868], [6.102, 12.466, 8.914], [1.739, 0.043, 9.04], [4.197, 3.945, 10.14], [4.21, 8.389, 10.166], [3.929, 0.126, 10.286], [0.102, 7.762, 10.303], [0.115, 4.908, 10.316], [6.622, 11.257, 11.085], [0.863, 0.375, 11.804], [4.32, 10.336, 11.757], [0.203, 9.807, 11.862], [4.147, 2.162, 11.871], [0.193, 2.983, 11.919], [4.292, 6.204, 12.185], [6.351, 3.272, 13.435], [2.289, 3.465, 13.568], [6.61, 0.144, 13.634], [2.296, 9.728, 13.692], [6.438, 9.369, 13.718], [6.339, 6.441, 13.712], [2.318, 6.508, 13.755], [2.302, 0.027, 14.025], [0.185, 6.356, 15.618], [4.348, 6.409, 15.738], [4.37, 0.139, 15.756], [0.306, 0.108, 15.86], [0.151, 3.273, 15.8], [4.37, 3.279, 15.829], [0.191, 9.464, 15.927], [4.366, 9.533, 15.948], [2.26, 3.277, 18.031], [2.278, 9.52, 18.179], [6.461, 3.272, 18.057], [6.465, 9.528, 18.178], [6.462, 0.132, 18.076], [6.482, 6.404, 18.012], [2.333, 0.137, 18.118], [2.231, 6.405, 18.014], [0.205, 0.133, 20.301], [0.188, 6.399, 20.286], [4.397, 0.128, 20.329], [4.365, 6.394, 20.239], [4.367, 9.522, 20.455], [4.358, 3.269, 20.296], [0.2, 9.53, 20.463], [0.195, 3.27, 20.31]]}, "structure_relaxed_in_r2scan": {"lattice_angstrom": [[8.349, 0.0, 0.0], [0.0, 12.523, 0.0], [-1.888, -5.077, 38.377]], "species": ["Sb", "Sb", "Sb", "Sb", "Y", "Y", "Y", "Y", "P", "P", "Y", "Y", "Y", "Y", "Sb", "Sb", "Y", "Y", "P", "P", "P", "P", "In", "In", "In", "In", "In", "In", "P", "P", "P", "P", "P", "P", "In", "In", "In", "In", "In", "In", "P", "P", "P", "P", "P", "P", "In", "In", "In", "In", "In", "In", "P", "P", "P", "P", "P", "P", "In", "In", "In", "In", "In", "In", "P", "P", "P", "P", "P", "P", "In", "In", "In", "In", "In", "In", "P", "P", "P", "P", "P", "P", "In", "In", "In", "In", "In", "In", "P", "P", "P", "P", "P", "P", "In", "In", "In", "In", "In", "In", "P", "P", "P", "P", "P", "P", "In", "In", "In", "In", "In", "In", "Y", "P", "P", "P", "P", "Sb", "Y", "Y", "Sb", "Y", "Y", "P", "P", "P", "Y", "Y", "Y", "Y", "Sb", "Sb", "Sb", "Sb", "Y", "Y", "Y", "Y", "Sb", "Sb", "Sb", "Sb", "Y", "Y", "Y", "Y", "Sb", "Sb", "Sb", "Sb"], "cartesian_positions_angstrom": [[0.009, 5.218, -15.811], [-0.015, 11.459, -15.844], [4.178, 5.219, -15.817], [4.174, 11.456, -15.845], [-0.009, 8.34, -15.858], [4.17, 8.339, -15.855], [8.346, 2.072, -15.642], [4.173, 2.074, -15.614], [2.086, 8.341, -13.798], [6.254, 8.341, -13.797], [6.256, 11.386, -13.646], [2.082, 11.384, -13.654], [6.263, 5.294, -13.629], [2.092, 5.293, -13.626], [6.297, 2.078, -13.33], [2.049, 2.075, -13.331], [8.345, 8.344, -12.028], [4.169, 8.345, -12.017], [8.346, 11.084, -11.726], [4.17, 11.096, -11.721], [4.176, 5.595, -11.706], [0.001, 5.606, -11.711], [5.577, 2.085, -10.567], [2.768, 2.084, -10.568], [2.077, 10.746, -10.21], [6.265, 10.745, -10.21], [2.08, 5.953, -10.196], [6.269, 5.952, -10.195], [2.09, 8.351, -9.124], [6.26, 8.35, -9.124], [6.257, 3.931, -8.774], [2.091, 3.931, -8.774], [6.256, 0.236, -8.778], [2.09, 0.237, -8.778], [4.173, 12.555, -7.334], [4.174, 4.139, -7.331], [4.175, 8.349, -7.486], [-0.002, 12.59, -7.357], [-0.0, 4.105, -7.354], [0.001, 8.349, -7.482], [4.174, 2.085, -5.838], [4.174, 6.29, -5.953], [4.174, 10.406, -5.952], [-0.0, 2.085, -5.832], [-0.0, 6.272, -5.968], [-0.0, 10.424, -5.968], [6.262, 10.436, -4.428], [6.262, 2.087, -4.428], [6.262, 6.262, -4.428], [2.087, 10.436, -4.428], [2.087, 2.087, -4.428], [2.087, 6.262, -4.428], [6.262, 0.0, -2.952], [6.262, 4.174, -2.952], [6.262, 8.349, -2.952], [2.087, 0.0, -2.952], [2.087, 4.174, -2.952], [2.087, 8.349, -2.952], [0.0, 8.349, -1.476], [0.0, 12.524, -1.476], [0.0, 4.174, -1.476], [4.174, 8.349, -1.476], [4.174, 12.524, -1.476], [4.174, 4.174, -1.476], [0.0, 10.436, 0.0], [0.0, 2.087, 0.0], [0.0, 6.262, 0.0], [4.174, 10.436, 0.0], [4.174, 2.087, 0.0], [4.174, 6.262, 0.0], [2.087, 6.262, 1.476], [2.087, 10.436, 1.476], [2.087, 2.087, 1.476], [6.262, 6.262, 1.476], [6.262, 10.436, 1.476], [6.262, 2.087, 1.476], [2.087, 8.349, 2.952], [2.087, 0.0, 2.952], [2.087, 4.174, 2.952], [6.262, 8.349, 2.952], [6.262, 0.0, 2.952], [6.262, 4.174, 2.952], [4.174, 4.174, 4.428], [4.174, 8.349, 4.428], [4.174, 12.524, 4.428], [0.0, 4.174, 4.428], [0.0, 8.349, 4.428], [0.0, 0.0, 4.428], [4.232, 6.264, 5.812], [4.092, 10.445, 5.913], [4.198, 2.073, 5.964], [0.024, 6.261, 5.859], [-0.022, 10.446, 5.912], [0.027, 2.082, 5.911], [6.338, 2.133, 7.459], [6.268, 6.259, 7.315], [6.203, 10.423, 7.362], [2.077, 2.062, 7.474], [2.169, 6.285, 7.251], [2.02, 10.52, 7.491], [2.098, 8.305, 8.762], [2.106, 4.278, 8.766], [6.353, 8.306, 8.802], [6.359, 4.263, 8.864], [6.122, 12.478, 8.911], [1.746, 0.041, 9.033], [4.195, 3.943, 10.162], [4.206, 8.399, 10.15], [3.95, 0.12, 10.291], [0.091, 7.756, 10.312], [0.114, 4.91, 10.319], [6.638, 11.27, 11.095], [0.89, 0.404, 11.794], [4.323, 10.336, 11.738], [0.208, 9.812, 11.856], [4.127, 2.153, 11.878], [0.172, 2.997, 11.923], [4.308, 6.239, 12.217], [6.356, 3.271, 13.484], [2.273, 3.464, 13.581], [6.61, 0.138, 13.634], [2.286, 9.764, 13.711], [6.449, 9.37, 13.711], [6.366, 6.415, 13.723], [2.301, 6.478, 13.741], [2.308, 0.031, 14.015], [0.186, 6.38, 15.691], [4.343, 6.403, 15.732], [4.356, 0.131, 15.782], [0.31, 0.134, 15.855], [0.159, 3.282, 15.826], [4.353, 3.276, 15.845], [0.19, 9.469, 15.946], [4.373, 9.52, 15.942], [2.261, 3.272, 18.04], [2.281, 9.522, 18.168], [6.456, 3.259, 18.039], [6.459, 9.525, 18.17], [6.473, 0.124, 18.075], [6.467, 6.389, 18.025], [2.326, 0.134, 18.132], [2.249, 6.398, 18.031], [0.203, 0.124, 20.299], [0.187, 6.398, 20.273], [4.399, 0.128, 20.311], [4.365, 6.398, 20.239], [4.368, 9.517, 20.469], [4.364, 3.265, 20.316], [0.201, 9.523, 20.473], [0.189, 3.266, 20.326]]}}], "notes_on_the_results": {"notes": ["in cells 1 and 2 the two interfaces together are rich in the semiconductor's anions, as the search could choose among a face's endings and add atoms; a real contact with fewer to draw on could have another barrier", "at electron barriers under 0.09 eV the Fermi level is inside r²SCAN's own conduction band, whose electrons may hold the barrier up", "in 1 of its 2 cells the two crystals have mixed, so the interface isn't abrupt: the barrier there is that of the mixed layer found, and not of the contact's own crystal and face, and the interface energy includes the heat of that reaction, as far as this thin cell and short search let it go", "the search could add or remove atoms at the chemical potentials given, as if from a reservoir, and the interface energy includes what that gained; had the two crystals been their only source, with pure elements left over, the same cells would give 0.84 J/m², or less if those elements reacted in turn"]}, "run_times": ["structure search with the learned potential PET-MAD, 4 runs (100 to 150 atoms): 505 to 807 s each on 16 vCPUs (AMD EPYC, Intel Xeon).", "r²SCAN relaxation in our DFT code, 2 runs (100 to 150 atoms): 83 to 281 s each on 16 vCPUs (Intel Xeon).", "r²SCAN single point in our DFT code (100 atoms): 275 s on 16 vCPUs (AMD EPYC).", "r²SCAN single point in our DFT code (150 atoms): 163 s on 16 vCPUs (AMD EPYC)."]}